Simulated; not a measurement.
{"formula": "HfS2", "space_group": "P-3m1", "property": "a dopant's or impurity's charge states, levels and formation energy", "of": {"defect": "Co on Hf's site"}, "series": ["Guests on Hf's site in HfS2 (P-3m1)", "Co on Hf's site in different crystals"], "results": {"r²SCAN+rVV10": {"method": {"name": "r²SCAN+rVV10 supercell at one k-point, searched from several starting structures in PBEsol, corrected for its size, and set against HSE06's band edges, with the energies of the states that are stable or nearly so from a larger supercell of 108 atoms at four k-points", "program": "VASP 6.6.1 for the supercells and the alignment of the band edges, and our DFT code for the host's permittivities, gap in HSE06 and competing phases, with our own scripts for the search, the relaxations and the size correction", "known_error": "As it's run here, against 45 measured levels of 3d metals on a site (19 in Si or Ge), this method was 0.21 eV off on average, or 17% of the gap (101% at worst), and mostly too high, where guessing mid-gap is 24% off. Any that it didn't find in the gap (8) count as at its edge. That missed our pass mark, since it often mistook the change from one guest to another. As it's run here, 30 levels of 3d metals were 0.19 eV from measured ones on average, or 22% of their mean depth, and mostly too high. Any that it didn't find in the gap (1) count as at its edge. The tests of the method as it's run here weren't blind: the calculation, and our rules for which values count, were refined after results on those cases had been seen, though nothing was fitted to them. With earlier builds and no larger supercell, a blind test passed our mark on 28 levels of Ti to Cu, nearly all in tetrahedral semiconductors, whose depths were 0.18 eV from measured ones on average (21% of the mean depth), though both in gaps of over 3.5 eV were 0.8 eV too high. Formation energies were checked only for 8 interstitial 3d metals in Si, and were 0.43 eV (16%) from measured ones on average, and mostly too low.", "formation_energies": "They are VASP's, all lowered by 0.09 eV, which is our DFT code's difference from it on single points at a charge of −1, each with its own elements. That is because VASP's PAW files here are lighter."}, "values": {"host_band_gap_in_HSE06_eV": 1.85, "stable_charges": [0, -1, -2], "transition_levels": [{"charges": "0/-1", "above_valence_band_eV": 0.34, "below_conduction_band_eV": 1.52}, {"charges": "-1/-2", "above_valence_band_eV": 1.33, "below_conduction_band_eV": 0.52}], "formation_energy_with_fermi_level_at_valence_band_top_eV": {"+1": 2.1, "0": 1.96, "-1": 2.3, "-2": 3.63}, "formation_energy_with_fermi_level_in_mid_gap_eV": 1.37, "growth_for_these_energies": {"favours_the_defect": "most", "chemical_potentials_from_elements_at_0_K_eV": {"Co": -0.9, "Hf": -4.75}, "in_equilibrium_with": ["solid CoS₂ from the Materials Project"]}, "unpaired_electrons": {"0": 1, "-1": 0, "-2": null}}, "bader_charges": {"method": "Bader's partition of r²SCAN+rVV10's density in our DFT code, on VASP's structures and spins, in units of e. They are usually much smaller than formal charges.", "by_the_cell's_charge": {"0": {"guest": 0.98, "atom_that_it_replaces": 2.25, "nearest_neighbours": [{"element": "S", "count": 6, "mean_charge": -0.91, "in_the_perfect_crystal": -1.12}]}, "−1": {"guest": 0.88, "atom_that_it_replaces": 2.25, "nearest_neighbours": [{"element": "S", "count": 6, "mean_charge": -0.98, "in_the_perfect_crystal": -1.12}]}, "−2": {"guest": 1.02, "atom_that_it_replaces": 2.25, "nearest_neighbours": [{"element": "S", "count": 6, "mean_charge": -1.1, "in_the_perfect_crystal": -1.12}]}}}, "second_code": {"method": "Our DFT code repeated the stable states in r²SCAN+rVV10 as single points on VASP's structures and spins, with its own PAW files and its own energies of the elements. It then searched each for a lower electronic state, with the spin free and the atoms held. The structures, the band edges, any change in a larger supercell and any hydrogen-like estimate are taken from the first calculation, so those aren't checked.", "levels_above_valence_band": {"(0/−1)": {"VASP_eV": 0.34, "dft_eV": 0.37, "difference_as_percent_of_the_gap": 1.6}, "(−1/−2)": {"VASP_eV": 1.33, "dft_eV": 1.29, "difference_as_percent_of_the_gap": -2.2}}, "formation_energy_from_the_elements_in_mid_gap": {"VASP_eV": 5.31, "dft_eV": 5.22, "difference_as_percent": -1.7}, "search_by_charge": {"0": "It found no state more than 0.05 eV lower.", "−1": "It found no state more than 0.05 eV lower.", "−2": "It found no state more than 0.05 eV lower."}}, "g0w0": {"method": "Our DFT code ran G₀W₀ from r²SCAN, without spin–orbit coupling, on the host's own cell, with a k-mesh of 5×5×3, and on the defect's closed shells, with the supercell's 54 sites and one k-point. A closed shell's quasiparticle gives the level with the atoms held, and our own code corrects that for the cell's size, taking its charge as a point. VASP's energy of the relaxation that follows is added where an electron leaves, and subtracted where one arrives. A level that takes several electrons at once is the mean of its steps. These levels weren't converged in the cell's size or checked against measurements, and a d or f level can depend strongly on the functional from which G₀W₀ starts.", "host's_gap_eV": 2.15, "levels": {"(0/−1)": {"r²SCAN+rVV10's_level_as_percent_of_HSE06's_gap": 18, "doubt": "Our DFT code warned of this quasiparticle, or it mixes several of r²SCAN's orbitals.", "G₀W₀'s_level_above_its_valence_band_eV": 0.37, "as_percent_of_its_gap": 17, "steps": [{"from_charge": -1, "to_charge": 0, "G₀W₀'s_level_with_the_atoms_held_eV": 0.18, "r²SCAN+rVV10's_relaxation_energy_eV": 0.28, "change_in_a_larger_supercell_eV": -0.08}]}}}}, "HSE06": {"method": {"name": "HSE06 supercell at one k-point, with the atoms relaxed from where r²SCAN+rVV10 left them after a search in PBEsol, and also from where the other hybrid did, and corrected for its size, with r²SCAN+rVV10's changes of energy in a larger supercell of 108 atoms at four k-points", "program": "Our DFT code, after the semilocal runs in VASP 6.6.1, with our own scripts for the search, the relaxations and the size correction", "known_error": "As it's run here, against 45 measured levels of 3d metals on a site (19 in Si or Ge), this method was 0.18 eV off on average, or 16% of the gap (101% at worst), where guessing mid-gap is 24% off. Any that it didn't find in the gap (7) count as at its edge. That missed our pass mark, since it often mistook the change from one guest to another. As it's run here, 30 levels of 3d metals were 0.18 eV from measured ones on average, or 21% of their mean depth. Any that it didn't find in the gap (5) count as at its edge. The tests of the method as it's run here weren't blind: the calculation, and our rules for which values count, were refined after results on those cases had been seen, though nothing was fitted to them."}, "values": {"host_band_gap_eV": 1.86, "stable_charges": [0, -1, -2], "transition_levels": [{"charges": "0/-1", "above_valence_band_eV": 0.38, "below_conduction_band_eV": 1.48}, {"charges": "-1/-2", "above_valence_band_eV": 0.71, "below_conduction_band_eV": 1.15}], "capture_of_a_carrier": {"check_of_the_relaxation_energy": {"method": "r²SCAN+rVV10 in VASP, on its own structures, corrected for each cell's size", "in_the_first_supercell_at_one_k_point_eV": 0.3, "in_108_atoms_with_four_k_points_eV": 0.27}, "charge_before": 0, "captures": "electron", "zero_phonon_line_eV": 1.48, "relaxation_energy_eV": 0.28, "mean_phonon_energy_meV": 27, "huang_rhys_factor": 10.5, "classical_barrier_to_nonradiative_capture_eV": 1.26, "emission_peak_if_radiative_eV": 1.2, "emission_width_at_300_K_eV": 0.3}}}, "DD-RSH-CAM": {"method": {"name": "DD-RSH-CAM supercell at one k-point, with the atoms relaxed from where r²SCAN+rVV10 left them after a search in PBEsol, and also from where the other hybrid did, and corrected for its size, with r²SCAN+rVV10's changes of energy in a larger supercell of 108 atoms at four k-points", "program": "Our DFT code, after the semilocal runs in VASP 6.6.1, with our own scripts for the search, the relaxations and the size correction", "known_error": "As it's run here, against 42 measured levels of 3d metals on a site (19 in Si or Ge), this method was 0.23 eV off on average, or 19% of the gap (89% at worst), where guessing mid-gap is 24% off. Any that it didn't find in the gap (7) count as at its edge. That missed our pass mark, since it often mistook the change from one guest to another. It gave no value for 3 more. As it's run here, 27 levels of 3d metals were 0.44 eV from measured ones on average, or 51% of their mean depth. We count that as a miss. Any that it didn't find in the gap (7) count as at its edge. It gave no value for 3 more, which may be the harder ones. The tests of the method as it's run here weren't blind: the calculation, and our rules for which values count, were refined after results on those cases had been seen, though nothing was fitted to them."}, "values": {"host_band_gap_eV": 2.07, "stable_charges": [0, -1, -2], "transition_levels": [{"charges": "0/-1", "above_valence_band_eV": 0.28, "below_conduction_band_eV": 1.78}, {"charges": "-1/-2", "above_valence_band_eV": 0.47, "below_conduction_band_eV": 1.59}], "capture_of_a_carrier": {"charge_before": -1, "captures": "electron", "zero_phonon_line_eV": 1.59, "mean_phonon_energy_meV": 27}}}}, "formation_energy_from_the_elements_in_mid_gap": {"about": "The guest comes from its element at 0 K, and any atom that it replaces returns to its own, so no compound limits their chemical potentials. The Fermi level is in the middle of HSE06's gap, and each method has its own lowest charge there. The elements have r²SCAN's structures and magnetic orders in each method, but for weak moments and moves worth under 0.05 eV, and any change that r²SCAN found in a larger supercell is added in each. Unless it's noted otherwise, the r²SCAN and rev-vdW-DF2 values are VASP's, shifted by our DFT code's difference from it on single points in r²SCAN. The HSE06 value comes from the same code and supercells as its levels, with no dispersion forces. The rev-vdW-DF2 value comes from single points in VASP on r²SCAN's structures and spins, at each charge within 0.5 eV of the lowest in r²SCAN. HSE06's and rev-vdW-DF2's formation energies haven't been checked against measurements. The charge in mid-gap is −1 in r²SCAN+rVV10, −2 in HSE06, −1 in rev-vdW-DF2. HSE06's value rests on elemental Co and Hf, and a hybrid is poorly suited to a magnetic metal.", "r²SCAN+rVV10": {"program": "VASP, shifted towards our DFT code", "charge": -1, "energy_eV": 5.22}, "HSE06": {"program": "our DFT code", "charge": -2, "energy_eV": 4.71, "by_charge_with_fermi_level_at_valence_band_top_eV": {"0": 5.47, "−1": 5.86, "−2": 6.57}}, "rev-vdW-DF2": {"program": "VASP, shifted towards our DFT code", "charge": -1, "energy_eV": 4.78}, "agreement": {"on_the_sign": "they agree", "spread_eV": 0.51, "spread_as_percent_of_the_mean_size": 10}}, "explaining_quantities": {"about": "These are for the first supercell, and the charges that came out stable, except those whose energy is only an estimate. Each functional relaxes from the last one's structure, and stops once it's predicted to gain under 8 meV more (16 in r²SCAN, after its first step), so distances may be a few hundredths of an Å off its own minimum, or still the last one's. One k-point can split bonds that should be equal, by as much as 6% for a soft centre in a narrow gap, and so a splitting of that size doesn't show a real distortion. A guest's move off its site may be false too. Orbitals are Kohn–Sham ones at the supercell's one k-point, which misses the band edges, and count from that functional's own valence-band top with no correction for the cell's charge, so they aren't transition levels. The nearest atoms needn't all be bonded.", "host_band_edges_on_r²SCAN+rVV10's_structure_with_the_mean_potentials_aligned": {"r²SCAN+rVV10": {"valence_band_top_eV": 0.0, "conduction_band_bottom_eV": 1.35}, "HSE06": {"valence_band_top_eV": -0.3, "conduction_band_bottom_eV": 1.55}}, "host_static_permittivity_in_r²SCAN_principal_values": [5.4, 35.5, 35.5], "r²SCAN+rVV10": {"moments_and_shares": "within VASP's atomic spheres", "nearest_atoms_of_the_replaced_atom_Å": {"S": [2.54, 2.54, 2.54, 2.54, 2.54, 2.54]}, "by_charge": {"0": {"nearest_atoms_Å": {"S": [2.31, 2.34, 2.36, 2.38, 2.38, 2.4]}, "guest_off_its_site_Å": 0.05, "largest_move_of_a_host_atom_Å": 0.2, "the_cell's_moment_μB": 1, "moment_on_the_guest_μB": 1.19, "highest_filled_orbital": {"eV": -0.14, "percent_on_the_guest": 1}, "lowest_empty_orbital": {"eV": 0.34, "percent_on_the_guest": 83}}, "-1": {"nearest_atoms_Å": {"S": [2.36, 2.36, 2.36, 2.36, 2.36, 2.36]}, "guest_off_its_site_Å": 0.0, "largest_move_of_a_host_atom_Å": 0.18, "the_cell's_moment_μB": 0, "highest_filled_orbital": {"eV": 0.07, "percent_on_the_guest": 34}, "lowest_empty_orbital": {"eV": 1.49, "percent_on_the_guest": 0}}, "-2": {"is_settled": false, "nearest_atoms_Å": {"S": [2.5, 2.5, 2.51, 2.51, 2.52, 2.52]}, "guest_off_its_site_Å": 0.0, "largest_move_of_a_host_atom_Å": 0.08, "the_cell's_moment_μB": 3, "moment_on_the_guest_μB": 2.48, "highest_filled_orbital": {"eV": 0.77, "percent_on_the_guest": 33}, "lowest_empty_orbital": {"eV": 1.38, "percent_on_the_guest": 0}}}}, "HSE06": {"moments_and_shares": "Hirshfeld's and Voronoi's, in our DFT code", "nearest_atoms_of_the_replaced_atom_Å": {"S": [2.54, 2.54, 2.54, 2.54, 2.54, 2.54]}, "by_charge": {"0": {"nearest_atoms_Å": {"S": [2.36, 2.36, 2.37, 2.37, 2.37, 2.37]}, "guest_off_its_site_Å": 0.0, "largest_move_of_a_host_atom_Å": 0.18, "the_cell's_moment_μB": 1, "moment_on_the_guest_μB": 1.71, "highest_filled_orbital": {"eV": -0.11, "percent_on_the_guest": 1}, "lowest_empty_orbital": {"eV": 0.96, "percent_on_the_guest": 21}}, "-1": {"nearest_atoms_Å": {"S": [2.36, 2.36, 2.36, 2.36, 2.36, 2.36]}, "guest_off_its_site_Å": 0.0, "largest_move_of_a_host_atom_Å": 0.18, "the_cell's_moment_μB": 0, "highest_filled_orbital": {"eV": 0.03, "percent_on_the_guest": 2}, "lowest_empty_orbital": {"eV": 2.01, "percent_on_the_guest": 0}}, "-2": {"nearest_atoms_Å": {"S": [2.53, 2.53, 2.54, 2.54, 2.54, 2.54]}, "guest_off_its_site_Å": 0.0, "largest_move_of_a_host_atom_Å": 0.08, "the_cell's_moment_μB": 3, "moment_on_the_guest_μB": 2.59, "highest_filled_orbital": {"eV": 0.51, "percent_on_the_guest": 12}, "lowest_empty_orbital": {"eV": 1.89, "percent_on_the_guest": 0}}}}, "DD-RSH-CAM": {"moments_and_shares": "Hirshfeld's and Voronoi's, in our DFT code", "nearest_atoms_of_the_replaced_atom_Å": {"S": [2.54, 2.54, 2.54, 2.54, 2.54, 2.54]}, "by_charge": {"0": {"nearest_atoms_Å": {"S": [2.45, 2.46, 2.47, 2.49, 2.49, 2.5]}, "guest_off_its_site_Å": 0.17, "largest_move_of_a_host_atom_Å": 0.21, "the_cell's_moment_μB": 1, "moment_on_the_guest_μB": 2.59, "highest_filled_orbital": {"eV": -0.14, "percent_on_the_guest": 2}, "lowest_empty_orbital": {"eV": 0.82, "percent_on_the_guest": 7}}, "-1": {"nearest_atoms_Å": {"S": [2.45, 2.45, 2.52, 2.52, 2.57, 2.57]}, "guest_off_its_site_Å": 0.0, "largest_move_of_a_host_atom_Å": 0.11, "the_cell's_moment_μB": 2, "moment_on_the_guest_μB": 2.64, "highest_filled_orbital": {"eV": 0.07, "percent_on_the_guest": 3}, "lowest_empty_orbital": {"eV": 0.96, "percent_on_the_guest": 8}}, "-2": {"nearest_atoms_Å": {"S": [2.56, 2.56, 2.56, 2.56, 2.56, 2.56]}, "guest_off_its_site_Å": 0.0, "largest_move_of_a_host_atom_Å": 0.08, "the_cell's_moment_μB": 3, "moment_on_the_guest_μB": 2.76, "highest_filled_orbital": {"eV": 0.31, "percent_on_the_guest": 4}, "lowest_empty_orbital": {"eV": 2.1, "percent_on_the_guest": 0}}}}}, "structure": {"host": {"relaxed_in": "r²SCAN+rVV10", "relaxed_by": "our DFT code", "cell": {"a": 3.63, "c": 5.88}, "sites": [["Hf", "1a", 0, 0, 0], ["S", "2d", "1/3", "2/3", 0.2446]], "starting_structure": "a calculated one from the Materials Project"}, "defect_in_r²SCAN+rVV10": {"supercell_vectors_Å": [[10.891, 0.0, 0.0], [5.446, 9.432, 0.0], [0.0, 0.0, 11.76]], "the_16_nearest_atoms_from_the_guest_by_charge_Å": {"0": [["S", 0.01, 1.92, 1.29], ["S", 1.68, -0.97, 1.31], ["S", -1.69, -0.99, 1.32], ["S", -1.68, 0.96, -1.4], ["S", 1.68, 0.96, -1.39], ["S", 0.0, -1.95, -1.4], ["Hf", -1.8, -3.12, -0.04], ["Hf", -1.8, 3.11, -0.06], ["Hf", -3.6, -0.01, -0.04], ["Hf", 1.8, -3.12, -0.05], ["Hf", 3.6, 0.0, -0.06], ["Hf", 1.82, 3.12, -0.06], ["S", -3.63, 2.1, 1.38], ["S", 3.64, 2.09, 1.38], ["S", 0.0, -4.2, 1.38], ["S", -3.63, -2.1, -1.46]], "-1": [["S", -1.67, 0.97, -1.35], ["S", 0.01, -1.94, -1.35], ["S", 1.67, -0.97, 1.35], ["S", 0.0, 1.94, 1.35], ["S", -1.67, -0.97, 1.35], ["S", 1.68, 0.97, -1.35], ["Hf", -3.56, 0.0, 0.0], ["Hf", 3.56, -0.01, 0.0], ["Hf", 1.78, 3.09, 0.0], ["Hf", -1.78, -3.09, 0.0], ["Hf", -1.78, 3.1, 0.0], ["Hf", 1.79, -3.1, 0.0], ["S", 3.64, 2.09, 1.41], ["S", 0.0, -4.2, 1.42], ["S", -3.64, -2.1, -1.42], ["S", -3.64, 2.1, 1.42]], "-2, not settled": [["S", -1.79, -1.04, 1.41], ["S", 1.79, 1.04, -1.41], ["S", 1.8, -1.04, 1.42], ["S", -1.8, 1.04, -1.41], ["S", 0.0, -2.08, -1.42], ["S", 0.0, 2.08, 1.42], ["Hf", 1.77, -3.07, 0.0], ["Hf", -1.77, 3.08, 0.0], ["Hf", -1.77, -3.08, -0.01], ["Hf", 1.77, 3.08, 0.0], ["Hf", 3.55, 0.0, 0.0], ["Hf", -3.55, 0.0, 0.0], ["S", 3.64, 2.1, 1.43], ["S", -3.64, -2.1, -1.43], ["S", 0.0, -4.21, 1.42], ["S", -3.65, 2.1, 1.42]]}}}, "notes": {"on all the methods": ["Charges from +1 to −3 were calculated, in a supercell of 54 atoms whose images lie 10.9 Å apart. There, at one mean-value k-point, away from Γ, VASP relaxed 56 defect structures with PBEsol, and then, with r²SCAN+rVV10, the best at each charge that the defect held. A relaxation stops, often at its first step in the second functional, once it is predicted to gain under 4 meV more in the first or 8 meV in the second (16 after its first step), and that gain is counted. One that runs out of steps may have up to 50 meV left. The size correction (after Kumagai and Oba) uses a static permittivity of 5 to 36 by axis. Of the structures in PBEsol, 24 began from random distortions, at charges of +1, 0, −1 and −2. Where PBEsol left other forms near the best there, the lowest few were relaxed in r²SCAN+rVV10 too. Last, four in PBEsol began from the best structure of a nearby charge. That stage found no clearly lower state that is counted.", "Only the nearest neighbours are listed, so longer bonds may be left out.", "Every value leaves out spin–orbit coupling, which in r²SCAN+rVV10 hardly changes the host's gap.", "The host was relaxed with its symmetry kept. On a coarser k-mesh that both codes took, VASP's gap with the supercell's PAW files differs from our DFT code's in HSE06 by −0.019 eV (−1.0%), and in DD-RSH-CAM by −0.070 eV (−3.4%). The conduction-band bottom is set by our DFT code's gap, so depths below it from VASP's cells would change by as much against VASP's own.", "DD-RSH-CAM's share of exact exchange comes from the electronic permittivity in r²SCAN, and wasn't made self-consistent. Fitted to the screening in the random-phase approximation on r²SCAN's bands, its inverse range is 1.31 Å⁻¹.", "The search can still miss a lower structure. In 91 settled defects of a random sample, twelve further random starting structures at each charge that they held lowered the least energy at some Fermi level by over 0.1 eV in 11, in r²SCAN's first supercell. The median of those falls was 0.4 eV (17% of the gap), and the largest 1.9 eV. Counting unstable charges too, 27 of 424 states fell by over 0.1 eV. This record's values include no such further random structures.", "To scale any error here, 0.1 eV is 5.4% of this crystal's gap in HSE06. The tests and other runs of ours that the methods' notes cite mostly used earlier builds of the programs."], "on r²SCAN+rVV10": ["Aligned by the mean electrostatic potential, HSE06's valence-band top lies 0.30 eV below r²SCAN+rVV10's, and its conduction-band bottom 0.20 eV above r²SCAN+rVV10's, whose gap is 1.35 eV with the supercell's settings. Unless it is said below, a deep level stays put while those edges move, so its depth changes by that edge's shift.", "With r²SCAN+rVV10, VASP also relaxed the states that are stable or nearly so in a larger supercell, of 108 atoms whose images lie 13.9 Å apart, and corrected them likewise. That changed their energies by +0.13 eV at +1, +0.01 eV at 0, +0.04 eV at 0 with the hole trapped, −0.07 eV at −1 and −0.27 eV at −2. In that cell they and the perfect crystal were last relaxed with four k-points in place of one, which by itself changed their energies by up to 0.01 eV, except that a state with a trapped or a widely spread carrier kept one, and takes that change from a state without it. The results include those changes, while the structures and the relaxation that follows a capture are the first cell's. Any other charge takes the change of the nearest one that was repeated without a trapped carrier. Counting from the valence-band top, the first cell alone gave (0/−1) at 0.42 eV; (−1/−2) at 1.53 eV. A still larger cell might move (−1/−2) by up to as much again, either way.", "No positive state was found to be stable in the gap (though the crossing (+1/0) lies only 0.14 eV inside the valence band).", "At a charge of −1, it has 6 S at 2.36 Å, where Hf had 6 S at 2.54 Å. At a charge of −2, with three unpaired electrons and 88% of the atoms' spin on one Co, it has 6 S at 2.51 Å, where Hf had 6 S at 2.54 Å. At a charge of 0, with one unpaired electron and 86% of the atoms' spin on one Co, it has 6 S at 2.31 to 2.40 Å, where Hf had 6 S at 2.54 Å.", "At a charge of +1 it or the atoms near it can rearrange, but the best such structure that was found misses being stable by 0.14 eV where it comes nearest: it has 6 S at 2.26 to 2.41 Å, where Hf had 6 S at 2.54 Å, and lies 0.4 Å off the site, and 2 S atoms have moved 0.7 Å towards the defect's site, and two S have formed a bond of 2.18 Å.", "Of that relaxation, 0.20 eV is the correction for the cell's size, mostly for the ions' polarisation beyond it. The motion and its forces are only those within the cell. By the forces that set off that motion, the phonons' mean energy is 29 meV, and so the Huang–Rhys factor is 10. That makes the band 0.22 eV wide at half its height in the cold, and 0.31 eV at 300 K. The two states' parabolas cross 1.2 eV up, which is the classical barrier to capture without light. Any error in HSE06's gap passes into these energies. Stiff modes rule the phonons' mean energy, so the Huang–Rhys factor is a lower bound. This isn't the light of a transition within Co's own d or f shells, which wasn't calculated. In our tests of an earlier version of this method in GaN, emission peaks were 0.15 to 0.9 eV too low, or 4 to 26% of its gap.", "Where Co has a partly filled d or f shell, its levels are less sure, since r²SCAN misplaces such a shell. At a charge of −2 a state with one unpaired electron lay lowest in PBEsol, but had some of its charge in a band. So the one that was kept, with three unpaired electrons, may be an excited state, and that charge more stable than it seems.", "With the Fermi level less than 0.04 eV below the conduction-band bottom its energy is below zero, so it would form until it had pushed the Fermi level back.", "The chemical potentials rest on energies at 0 K in r²SCAN+rVV10, by our DFT code, of the elements, the host and any competing phases, each relaxed within its symmetry and searched for lower magnetic states in small cells. Those phases were picked from lists of known and predicted crystals by earlier calculations and learned potentials' estimates, so one may have been missed. Unmeasured cells that seem to be only the host with a little of the guest weren't counted.", "The formation energy depends only on the difference between the two chemical potentials, and other pairs may give the same."], "on HSE06": ["Our DFT code then relaxed the perfect cell and nine of the defect's structures in HSE06, on the same lattice but without dispersion forces. The perfect cell's atoms moved by up to 0.01 Å, which gained 0.01 eV, and the defect's structures were given the same moves beforehand. The valence-band top and the gap of 1.86 eV are HSE06's by our DFT code for the crystal's own cell, whose atoms were relaxed likewise, but on a k-mesh and with its symmetry kept. That widened the gap by 0.01 eV.", "At each structure's end our DFT code searched for a lower electronic state, with the net spin free. The atoms were held in that search, so it can miss a state that is lower only once they have moved. At a charge of 0 the state that counts is that search's, with one unpaired electron, and lies 0.32 eV below the state with one unpaired electron from which the search began, which is part of its gain on relaxing.", "At a charge of 0 the defect was also relaxed from the structure and spin that it has in DD-RSH-CAM, which gave no clearly lower state that it holds tightly. At a charge of −1 the defect was also relaxed from the structure and spin that it has in DD-RSH-CAM, which gave no clearly lower state that it holds tightly.", "With r²SCAN+rVV10, VASP also relaxed the states that are stable or nearly so in a larger supercell, of 108 atoms whose images lie 13.9 Å apart, and corrected them likewise. That changed their energies by +0.13 eV at +1, +0.01 eV at 0, −0.07 eV at −1 and −0.27 eV at −2. In that cell they and the perfect crystal were last relaxed with four k-points in place of one, which by itself changed their energies by up to 0.01 eV, except that a state with a trapped or a widely spread carrier kept one, and takes that change from a state without it. HSE06 wasn't run in that cell, and its energies at those charges are given the same changes. A still larger cell might move a level by up to as much again, either way. Any other charge takes the change of the nearest one that was repeated without a trapped carrier. Where its own hole is spread and not trapped, that state takes the change of the one without it.", "As the Fermi level rises through the gap, the defect's charge goes from 0 to −1, then −2. (0/−1) lies 0.38 eV above the valence-band top and 1.48 eV below the conduction-band bottom. (−1/−2) lies 0.71 eV above the valence-band top and 1.15 eV below the conduction-band bottom. No positive state was found to be stable in the gap (though the crossing (+1/0) lies only 0.10 eV inside the valence band).", "Counting from the valence-band top, the study from r²SCAN+rVV10's energies, in HSE06's gap of 1.85 eV on r²SCAN's structure, has (0/−1) at 0.34 eV; (−1/−2) at 1.33 eV.", "At a charge of −1, it has 6 S at 2.36 Å, where Hf had 6 S at 2.55 Å. At a charge of 0, with one unpaired electron and 71% of the atoms' spin on one Co, it has 6 S at 2.37 Å, where Hf had 6 S at 2.55 Å. At a charge of −2, with three unpaired electrons and 86% of the atoms' spin on one Co, it has 6 S at 2.54 Å, where Hf had 6 S at 2.55 Å.", "At a charge of +1 it can rearrange, but the best such structure that was found misses being stable by 0.10 eV where it comes nearest: it has 6 S at 2.25 to 2.41 Å, where Hf had 6 S at 2.55 Å, and lies 0.4 Å off the site, and 2 S atoms have moved 0.7 Å towards the defect's site, and two S have formed a bond of 2.16 Å.", "The defect's own relaxation in HSE06 gained 0.03 eV at +1, 0.39 eV at 0, 0.02 eV at −1 and 0.03 eV at −2.", "At a charge of 0 the defect can capture an electron from the conduction-band bottom, which frees 1.48 eV. The atoms then move, by 1.6 amu^½ Å in mass-weighted distance, and give 0.28 eV to phonons, so the emission peaks at 1.20 eV. Of that relaxation, 0.20 eV is the correction for the cell's size, mostly for the ions' polarisation beyond it. The motion and its forces are only those within the cell. By the forces that set off that motion, the phonons' mean energy is 27 meV, and so the Huang–Rhys factor is 11. That makes the band 0.21 eV wide at half its height in the cold, and 0.30 eV at 300 K. The two states' parabolas cross 1.3 eV up, which is the classical barrier to capture without light. Any error in HSE06's gap passes into these energies. Stiff modes rule the phonons' mean energy, so the Huang–Rhys factor is a lower bound. This isn't the light of a transition within Co's own d or f shells, which wasn't calculated. This hybrid's light, as it's calculated here, wasn't checked against measurement.", "Where Co has a partly filled d or f shell, its levels are less sure, since its starting structures and spins come from semilocal functionals, and a hybrid too can misplace such a shell."], "on DD-RSH-CAM": ["Our DFT code then relaxed the perfect cell and nine of the defect's structures in DD-RSH-CAM, on the same lattice but without dispersion forces. The perfect cell's atoms moved by up to 0.01 Å, which gained 0.02 eV, and the defect's structures were given the same moves beforehand. The valence-band top and the gap of 2.07 eV are DD-RSH-CAM's by our DFT code for the crystal's own cell, whose atoms were relaxed likewise, but on a k-mesh and with its symmetry kept. That hardly changed the gap. DD-RSH-CAM's share of exact exchange falls from 100% at short range to 13% at long range, which is the inverse of the crystal's electronic permittivity, and is half way between at 0.4 Å. Where a band edge is made of d levels whose shell isn't full, DD-RSH-CAM's gap can be far too wide: by 1 to 3 eV in the monoxides from MnO to NiO (Liu et al., 2020, J. Phys.: Condens. Matter 32, 015502). In our tests it is 0.7 eV too wide in TiO₂, whose shell is empty, and in LiCoO₂, whose cobalt has no moment, it is 6.5 eV where HSE06 gives 4.2.", "At each structure's end our DFT code searched for a lower electronic state, with the net spin free. The atoms were held in that search, so it can miss a state that is lower only once they have moved. At a charge of +1 it found a state 0.97 eV lower, with a net moment of 2.0 μB, which isn't counted, since a carrier is in a band or a wide orbital there, which gains too much by exchange with itself in so small a cell. At a charge of −1 the state that counts is that search's, with two unpaired electrons, and lies 1.38 eV below the state with no net spin from which the search began, which is part of its gain on relaxing.", "At a charge of 0 the defect was also relaxed from the structure and spin that it has in HSE06, which gave no clearly lower state that it holds tightly. At a charge of −1 the defect was also relaxed from the structure and spin that it has in HSE06, which gave no clearly lower state that it holds tightly.", "With r²SCAN+rVV10, VASP also relaxed the states that are stable or nearly so in a larger supercell, of 108 atoms whose images lie 13.9 Å apart, and corrected them likewise. That changed their energies by +0.13 eV at +1, +0.01 eV at 0, −0.07 eV at −1 and −0.27 eV at −2. In that cell they and the perfect crystal were last relaxed with four k-points in place of one, which by itself changed their energies by up to 0.01 eV, except that a state with a trapped or a widely spread carrier kept one, and takes that change from a state without it. DD-RSH-CAM wasn't run in that cell, and its energies at those charges are given the same changes. A still larger cell might move a level by up to as much again, either way. Any other charge takes the change of the nearest one that was repeated without a trapped carrier. Where its own hole is spread and not trapped, that state takes the change of the one without it.", "As the Fermi level rises through the gap, the defect's charge goes from 0 to −1, then −2. (0/−1) lies 0.28 eV above the valence-band top and 1.78 eV below the conduction-band bottom. (−1/−2) lies 0.47 eV above the valence-band top and 1.59 eV below the conduction-band bottom. No positive state was found to be stable in the gap.", "Counting from the valence-band top, the study from r²SCAN+rVV10's energies, in HSE06's gap of 1.9 eV, has (0/−1) at 0.34 eV; (−1/−2) at 1.33 eV.", "At a charge of −1, with two unpaired electrons and 79% of the atoms' spin on one Co, it has 6 S at 2.45 to 2.57 Å, where Hf had 6 S at 2.55 Å. At a charge of 0, with one unpaired electron and 61% of the atoms' spin on one Co, it has 6 S at 2.45 to 2.50 Å, where Hf had 6 S at 2.55 Å. At a charge of −2, with three unpaired electrons and 92% of the atoms' spin on one Co, it has 6 S at 2.56 Å, where Hf had 6 S at 2.55 Å.", "The defect's own relaxation in DD-RSH-CAM gained 0.04 eV at +1, 0.33 eV at 0, 1.39 eV at −1 and 0.05 eV at −2.", "At a charge of −1 the defect can capture an electron from the conduction-band bottom, which frees 1.59 eV. Of that relaxation, 0.17 eV is the correction for the cell's size, mostly for the ions' polarisation beyond it. The motion and its forces are only those within the cell. By the forces that set off that motion, the phonons' mean energy is 27 meV, and so the Huang–Rhys factor is 13. That makes the band 0.23 eV wide at half its height in the cold, and 0.33 eV at 300 K. The two states' parabolas cross 1.1 eV up, which is the classical barrier to capture without light. Any error in DD-RSH-CAM's gap passes into these energies. Stiff modes rule the phonons' mean energy, so the Huang–Rhys factor is a lower bound. This isn't the light of a transition within Co's own d or f shells, which wasn't calculated. This hybrid's light, as it's calculated here, wasn't checked against measurement. This capture's relaxation rests on one k-point in the first supercell, and has no usable check on more. ", "Where Co has a partly filled d or f shell, its levels are less sure, since its starting structures and spins come from semilocal functionals, and a hybrid too can misplace such a shell.", "The charge −1 is stable by only 0.09 eV, which is within this method's error, so it may not be stable at all.", "The search can miss holes that are trapped on separate anions, and the hybrid was given a further start for them only where its notes say so, on one choice of atoms. So a state with several holes may lie lower than any here, by some tenths of an eV or more, which would move or add levels on the valence band's side."]}, "run_times": ["HSE06 single point, with a search for lower states, in our DFT code, 2 runs (54 atoms): 355 to 677 s each on 8 vCPUs (Intel Xeon).", "HSE06 relaxation, with a search for lower states, in our DFT code, 10 runs (54 atoms): 625 to 11,233 s each on 8 vCPUs (AMD EPYC, Intel Xeon).", "HSE06 band edges of the host in our DFT code, 2 runs (3 atoms): 14 to 30 s each on 16 vCPUs (Intel Xeon).", "HSE06 relaxation of the host's own cell in our DFT code (3 atoms): 13 s on 8 vCPUs (Intel Xeon).", "DD-RSH-CAM single point, with a search for lower states, in our DFT code, 2 runs (54 atoms): 1,131 to 1,338 s each on 8 vCPUs (AMD EPYC).", "DD-RSH-CAM relaxation, with a search for lower states, in our DFT code, 10 runs (54 atoms): 932 to 31,263 s each on 8 vCPUs (AMD EPYC, Intel Xeon).", "DD-RSH-CAM band edges of the host in our DFT code, 2 runs (3 atoms): 13 to 16 s each on 16 vCPUs (AMD EPYC, Intel Xeon).", "DD-RSH-CAM relaxation of the host's own cell in our DFT code (3 atoms): 11 s on 8 vCPUs (AMD EPYC).", "HSE06 single point of a reference in our DFT code, 2 runs (2 atoms): 30 to 239 s each on 8 vCPUs (AMD EPYC).", "r²SCAN+rVV10 single point, with a search for lower states, in our DFT code, 4 runs (54 atoms): 97 to 392 s each on 8 vCPUs (AMD EPYC, Intel Xeon).", "r²SCAN+rVV10 single point of a reference in our DFT code, 2 runs (2 atoms): 8 to 22 s each on 8 vCPUs (AMD EPYC).", "G₀W₀ of the host in our DFT code (3 atoms): 50 s on 16 vCPUs (Intel Xeon).", "G₀W₀ of a doped supercell in our DFT code (54 atoms): 115 s on 16 vCPUs (Intel Xeon)."]}